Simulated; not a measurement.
{"formula": "AuSbS3", "space_group": "P2_1/c", "property": "Bader charges", "method": {"name": "r²SCAN+rVV10, with Bader's analysis of the density", "program": "our DFT code", "known_error": "In our tests on over 100 crystals, our DFT code's and VASP's mean charges of an element differed by 0.01 e in the median, and by about 0.3 e at most, in perchlorates, where our DFT code's match a calculation with all the electrons."}, "notes": ["Sites are numbered by element in the order of the structure's list, and are given only where an element's atoms differ by 0.05 e or more.", "A Bader charge is not an oxidation state: in a salt it's usually smaller, and in an alloy it also counts how the atoms share the space.", "Our own script averages the atoms' charges, and gives any maximum of the density on a bond between two like atoms of a non-metal or metalloid to those atoms.", "The values leave out spin–orbit coupling.", "The remaining notes are on the crystal's structure and ground state.", "Without spin–orbit coupling, a narrow gap in r²SCAN+rVV10 of a compound of Sb, Te, Hg or Tl can be too wide as well as too narrow."], "structure": {"cell": {"a": 8.609, "b": 6.119, "c": 11.309, "beta": 119.13}, "sites": [["Au", "4e", 0.0942, 0.229, 0.1038], ["Sb", "4e", 0.2785, 0.7225, 0.2757], ["S", "4e", 0.0126, 0.0321, 0.3298], ["S", "4e", 0.1989, 0.5964, 0.5476], ["S", "4e", 0.38, 0.1412, 0.7508]], "relaxed_in": "r²SCAN+rVV10", "starting_structure": "a calculated one from the Alexandria database"}, "values": {"mean_charges_e": {"Au": 0.43, "Sb": 1.25, "S": -0.56}, "charges_of_unlike_sites_e": {"S1": -0.59, "S2": -0.48, "S3": -0.61}, "mean_basin_volumes_Å3": {"Au": 19.5, "Sb": 26.7, "S": 26.7}}, "ground_state": {"method": "r²SCAN+rVV10", "program": "our DFT code", "energy_above_hull_meV_per_atom": 88, "magnetic_order": "none"}, "notes_on_the_results": {"notes": ["The basins leave out 3% of the cell, where the density is under 0.001 electrons per bohr³."]}, "run_times": {"this_property": ["Our DFT code, r²SCAN+rVV10 single point with Bader charges (20 atoms, 72 k-points): 26 s on 16 vCPUs (AMD EPYC)."]}}